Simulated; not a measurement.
{"formula": "ScTiSbO6", "space_group": "P-31c", "property": "lattice thermal conductivity", "of": {"temperature_K": 600}, "method": {"name": "the phonons' Boltzmann equation with three-phonon, four-phonon and isotope scattering, and wave-like tunnelling between branches, on forces from r²SCAN", "program": "The DFT code, phono3py 4.13 and FourPhonon 1.3, with our own scripts for the force constants", "known_error": "In our test of r²SCAN near 300 K on 7 crystals with such strongly damped phonons, it was typically a factor of 1.4 from the measured value, and mostly too low."}, "notes": ["The crystal is taken as perfectly ordered, and any mixing of its elements on one kind of site, as in a solid solution, would usually lower the conductivity, and greatly if their masses differ widely.", "The conductivity is a mean over directions, for the perfect lattice as it is at 0 K, whether or not that survives to this temperature.", "The force constants were fitted to the forces in 78 randomly displaced supercells, with Born charges found by perturbation theory with r²SCAN.", "The strongest bonds set the cubic forces' share, which says little of a loosely held atom.", "The carriers' medians are weighted by the heat that each mode carries, and that of the free path needn't be the product of the other two. These medians follow whichever modes still carry the heat, so more scattering can raise them.", "Branches are counted from the lowest at each wavevector.", "The phonons' mesh has 405 wavevectors, and a listed mode's share of the heat is that of all its equivalent wavevectors together. The modes nearest Γ also stand for the longer waves that the mesh misses, so their shares, and those of the lowest frequencies, depend on the mesh.", "Tunnelling between branches is in the conductivity, and is left out of the shares of the heat and of the medians.", "Wavevectors q are in the reciprocal axes of the conventional cell.", "The values leave out spin–orbit coupling.", "The remaining notes are on the crystal's structure and ground state.", "In a wide-gap oxide of Ti, V, Nb, Ta, Mo or W, the gap in r²SCAN is typically 0 to 15% below the measured edge of absorption, by our tests."], "caution": "Some of these results are doubtful; see the notes after them.", "values": {"conductivity_W_per_m_K": 3.6, "conductivity_by_axis_W_per_m_K": {"a": 3.8, "b": 3.8, "c": 3.2}, "isotopically_pure_conductivity_W_per_m_K": 3.6, "conductivity_in_100_nm_grains_W_per_m_K": 3.0, "conductivity_by_axis_within_one_100_nm_grain_W_per_m_K": {"a": 3.1, "b": 3.1, "c": 2.6}, "frequency_below_which_heat_is_carried_in_100_nm_grains_cm-1": {"50%": 86, "90%": 279}, "percent_of_heat_by_the_lowest_three_branches_in_100_nm_grains": 60, "lattice_thermal_diffusivity_mm2_per_s": 1.1, "isochoric_heat_capacity_MJ_per_m3_K": 3.33, "heat_carriers": {"median_free_path_nm": 19, "median_speed_km_per_s": 3.7, "median_lifetime_ps": 4.3, "percent_of_heat_capacity_that_carries_half_the_heat": 0.54}, "frequency_below_which_heat_is_carried_cm-1": {"50%": 74, "90%": 255}, "percent_of_heat_by_frequency_cm-1": {"0 to 50": 27, "50 to 100": 40, "100 to 150": 11, "150 to 200": 7, "200 to 250": 4, "250 to 300": 4, "300 to 350": 2, "350 to 400": 1, "over 400": 4}, "percent_of_heat_by_branch": {"1": 32, "2": 16, "3": 20, "4": 2, "5": 3, "6": 3, "7 to 54": 23}, "modes_that_carry_the_most_heat": [{"branch": 1, "at": "q = (1/9, 0, 1/5)", "equivalent_wavevectors": 12, "frequency_cm-1": 42, "speed_km_per_s": 3.7, "lifetime_ps": 21, "percent_of_heat": 9.2}, {"branch": 3, "at": "q = (1/9, 0, 0)", "equivalent_wavevectors": 6, "frequency_cm-1": 69, "speed_km_per_s": 8.0, "lifetime_ps": 7.5, "percent_of_heat": 8.9}, {"branch": 1, "at": "q = (1/9, 0, 0)", "equivalent_wavevectors": 6, "frequency_cm-1": 34, "speed_km_per_s": 3.9, "lifetime_ps": 22, "percent_of_heat": 6.5}, {"branch": 3, "at": "q = (1/9, 0, 1/5)", "equivalent_wavevectors": 12, "frequency_cm-1": 83, "speed_km_per_s": 6.9, "lifetime_ps": 3.1, "percent_of_heat": 4.6}, {"branch": 2, "at": "q = (1/9, 0, 1/5)", "equivalent_wavevectors": 12, "frequency_cm-1": 47, "speed_km_per_s": 4.1, "lifetime_ps": 7.3, "percent_of_heat": 3.8}, {"branch": 3, "at": "q = (0, 0, 1/5)", "equivalent_wavevectors": 2, "frequency_cm-1": 47, "speed_km_per_s": 6.3, "lifetime_ps": 16, "percent_of_heat": 3.6}, {"branch": 1, "at": "q = (1/9, 0, 2/5)", "equivalent_wavevectors": 12, "frequency_cm-1": 63, "speed_km_per_s": 3.5, "lifetime_ps": 10, "percent_of_heat": 3.1}, {"branch": 2, "at": "q = (1/9, 0, 0)", "equivalent_wavevectors": 6, "frequency_cm-1": 38, "speed_km_per_s": 4.4, "lifetime_ps": 6.5, "percent_of_heat": 2.4}], "heat_capacity_weighted_anharmonic_linewidth_percent_of_frequency": 4.6, "cubic_forces_at_classical_thermal_displacements_percent_of_harmonic": 19, "four_phonon_percent_of_heat_carrying_phonons_scattering": 8, "tunnelling_percent_of_conductivity": 19}, "structure": {"cell": {"a": 5.103, "c": 9.12}, "sites": [["Sc", "2b", 0, 0, 0], ["Ti", "2c", "1/3", "2/3", 0.25], ["Sb", "2d", "2/3", "1/3", 0.25], ["O", "12i", 0.0025, 0.3497, 0.1334]], "relaxed_in": "r²SCAN", "starting_structure": "a calculated one from the Alexandria database"}, "ground_state": {"method": "r²SCAN", "program": "dft", "energy_above_hull_meV_per_atom": 58, "magnetic_order": "none"}, "notes_on_the_results": {"notes": ["The conductivity would be 8% higher without four-phonon scattering, and 1% higher in the relaxation-time approximation.", "Our own correction for the longest sound waves, which phono3py's mesh samples poorly, gives 14% of the conductivity.", "The grains' walls are taken to scatter every phonon. The conductivity in grains includes 0.68 W/(m K) of tunnelling, which was calculated again with the walls' scattering added to the modes' widths. The values by axis within one grain include tunnelling.", "Tunnelling isn't calculated again for the mean values without four-phonon scattering and with one isotope of each element, but is held at 0.67 W/(m K).", "By the fitted force constants, the lowest optical mode at Γ is 109 cm⁻¹, moving the atoms mostly along c, with 71% of its kinetic energy on Sb and 25% on Ti; and the lowest mode of the waves that double the cell, at A, is 76 cm⁻¹, moving the atoms mostly perpendicular to c, with 42% of its kinetic energy on Sb, 29% on O, 16% on Ti and 13% on Sc. A mode can be low because its atoms are heavy, so these shares needn't show which atom is held most loosely.", "At 600 K its phonons are strongly damped. Heat then also shifts their frequencies, which is left out, and can change the value by a third or more.", "A separate calculation of its harmonic spectrum, by frozen waves, found no imaginary mode at its own wavevectors."]}, "run_times": {"this_property": ["Drawing of randomly displaced supercells: 2 s on 4 vCPUs (AMD EPYC).", "r²SCAN single point, 66 runs: from 7 s (90 atoms, 4 k-points) to 20 s (90 atoms, 2×2×2 k-mesh) on 16 vCPUs, summing to 14 min.", "r²SCAN single point, 16 runs (54 atoms): from 17 s (6 k-points) to 23 s (2×2×2 k-mesh) on 4 vCPUs (AMD EPYC), summing to 5.3 min.", "r²SCAN DFPT permittivity and Born charges with their ground state (18 atoms, 48 k-points, further k-points of its own for the field's response): 17 s on 16 vCPUs (AMD EPYC).", "phono3py and FourPhonon, phonon Boltzmann transport with three-phonon scattering and randomly sampled four-phonon processes, after a fit of force constants to given forces (18 atoms, 405 three-phonon q-points): 3.2 min on 16 vCPUs (Intel Xeon).", "Together these used 5.0 vCPU-hours."]}}